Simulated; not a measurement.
{"formula": "BiMn2O5", "space_group": "Pbam", "property": "the thermal expansion, the Grüneisen parameter, and the volume and bulk modulus when warm", "method": {"name": "quasi-harmonic phonons, starting from the crystal as relaxed in r²SCAN+U (U = 1.7 eV on Mn)", "program": "The DFT code; the learned potential PET-OMat", "settings": {"functional": "PBEsol", "axes": false}, "run_in": "PBEsol", "by_quantity": ["bulk modulus: PBEsol, Reuss's bound at 300 K, on the crystal relaxed again in that", "Grüneisen parameter: PBEsol, quasi-harmonic to first order, at 300 K, on the crystal relaxed again in that", "heat capacity: PBEsol, quasi-harmonic to first order, at constant pressure, with the electrons' part, if any, at 300 K, on the crystal relaxed again in that", "linear thermal expansion: PBEsol, quasi-harmonic to first order, at 300 K, on the crystal relaxed again in that; a mean over directions", "mean linear thermal expansion: PBEsol, quasi-harmonic to first order, on the crystal relaxed again in that; a mean over directions"], "in_general": "Phonons at a few wavevectors are calculated with the crystal pulled and pushed, after relaxing it in the chosen functional. Grüneisen's relation gives the expansion, at the volume of 0 K. Further anharmonicity and magnetic disorder are left out. For 50 simple crystals at 300 K, PBEsol and r²SCAN were typically 5–10% off measurement, and one time in ten a quarter off (Adachi, 2009; Corruccini and Gniewek, 1961; others). The DFT code gives the forces and stresses. Our own scripts take the compliance and the phonons by finite differences, and sum over the modes. Learned potentials, on structures that they relaxed, usually guide the choice of wavevectors and swelling.", "caveats": ["Learned potentials only chose its wavevectors and screened its stability.", "This first-order formula was chosen here over the full quasi-harmonic one because it matched measured expansions better, and this crystal may have been among those compared."]}, "structure": {"cell": {"a": 7.562, "b": 8.555, "c": 5.785}, "sites": [["Bi", "4g", 0.158, 0.3348, 0], ["Mn", "4e", 0, 0, 0.259], ["Mn", "4h", 0.0927, 0.6503, 0.5], ["O", "4f", 0, 0.5, 0.2859], ["O", "4g", 0.1543, 0.0561, 0], ["O", "4h", 0.1448, 0.0727, 0.5], ["O", "8i", 0.1128, 0.8004, 0.2531]], "relaxed_in": "r²SCAN+U (U = 1.7 eV on Mn)", "starting_structure": "a measured one from the Crystallography Open Database"}, "values": {"mean_linear_thermal_expansion_at_300_K_by_PBEsol_in_10⁻⁶/K": 8.3, "mean_linear_thermal_expansion_from_300_to_1000_K_by_PBEsol_in_10⁻⁶/K": 9.5, "mean_Grüneisen_parameter_at_300_K_by_PBEsol": 1.26, "thermal_pressure_coefficient_at_300_K_by_PBEsol_in_MPa/K": 3.57, "Reuss_bulk_modulus_at_300_K_by_PBEsol_in_GPa": "139.7 (and 148.7 at 0 K without vibrations)", "heat_capacity_at_constant_pressure_at_300_K_by_PBEsol_in_J/(K·mol_of_atoms)": 19.7, "volume_at_300_K_with_vibrations_by_PBEsol_in_Å³_per_atom": "11.5 (and 11.38 without them)", "mean_linear_thermal_expansion_at_300_K_in_the_full_quasi-harmonic_approximation_by_PBEsol_in_10⁻⁶/K": 8.7, "share_of_the_positive_part_of_the_expansion_at_300_K_that_modes_with_a_negative_Grüneisen_parameter_cancel_by_PBEsol_in_%": 0}, "notes_on_the_results": {"notes": ["Thermal expansion, quasi-harmonic to first order, in the DFT code with PBEsol, after relaxing the crystal again in that method, to 11.38 Å³ per atom. Its largest moment there is 2.97 μB, where r²SCAN+U gave 3.30. The phonons are frozen waves at one special wavevector, in a supercell of 64 atoms, with the crystal pulled and pushed by up to 0.8%. The wavevectors were chosen by the learned potential PET-OMat, which gives 9.9 × 10⁻⁶/K for the mean coefficient, on a structure that the potential relaxed and DFT didn't. In our tests on smaller cells such a set typically missed a denser one's mean coefficient by 1%, and one time in ten by 4%.", "At 300 K the mean linear coefficient is 8.3 × 10⁻⁶/K. The mean coefficient is 4.0 at 100 K, 6.8 at 200 K, 9.0 at 400 K, 9.4 at 500 K, 9.8 at 700 K, 10.0 at 1000 K and 10.1 at 1300 K, and averages 9.5 from 300 to 1000 K. The modes and the stiffness are kept as at 0 K, so a real crystal's coefficient usually rises further when hot.", "At 300 K the coefficient is the mean Grüneisen parameter, 1.26, times the heat capacity, 2.83 J/(K cm³), over three times the bulk modulus, 143.4 GPa by Reuss's bound, all at the volume that zero-point motion gives at 0 K. The first two multiply to the thermal pressure coefficient, by which the pressure rises at fixed volume: 3.57 MPa/K. The full quasi-harmonic approximation, which lets the crystal soften as it swells and here, as a simplification, takes each frequency as a straight line in the strain, gives 8.7 × 10⁻⁶/K, and in insulators tends to overshoot.", "The lowest third of the modes, at 146 cm⁻¹ on average and with 36% of their kinetic energy on Bi, have a Grüneisen parameter of 1.67, and add 4.5 × 10⁻⁶/K to the mean coefficient. For the middle third (350 cm⁻¹, 69% on O) those are 0.96 and 2.1, and for the highest (531 cm⁻¹, 88% on O) 1.02 and 1.7. In our test, a finer set of wavevectors typically moved such a parameter by under 0.1, but by up to 0.4, and a frequency by up to 6%. No mode at these wavevectors has a negative Grüneisen parameter.", "Zero-point motion changes the static crystal's volume by +0.66%, and warming to 300 K by a further +0.45%, which makes 11.50 Å³ per atom. That takes the bulk modulus from the static crystal's 148.7 GPa to 139.7. The heat capacity at 300 K is 19.5 J/(K·mol of atoms) at constant volume, and 19.7 at constant pressure.", "The calculated modes' frequencies follow, in cm⁻¹ at the volume of 0 K, with each one's Grüneisen parameter under an even pressure in brackets. At q = (1/2, 0, 0): 60 (1.22), 60 (1.39), 62 (1.60), 62 (1.49), 73 (3.15), 73 (3.18), 83 (2.17), 84 (2.09), 99 (1.96), 100 (1.84), 115 (2.07), 117 (1.88), 118 (2.36), 118 (2.21), 125 (1.37), 126 (1.32), 161 (2.25), 164 (1.83), 172 (1.21), 174 (1.00), 179 (1.33), 180 (1.34), 188 (0.62), 193 (0.68), 210 (2.28), 215 (2.24), 219 (1.90), 219 (1.81), 231 (0.84), 232 (0.89), 235 (1.13), 236 (0.33), 238 (0.53), 239 (1.29), 259 (1.25), 265 (1.28), 280 (0.50), 281 (0.50), 292 (1.17), 293 (1.23), 309 (0.86), 309 (0.84), 316 (0.28), 317 (0.25), 326 (1.16), 330 (1.11), 353 (0.65), 354 (0.58), 360 (0.96), 364 (0.88), 372 (1.46), 374 (1.60), 381 (1.15), 399 (1.31), 403 (1.23), 404 (0.92), 405 (0.77), 408 (0.69), 414 (0.73), 416 (0.70), 422 (1.15), 430 (1.30), 431 (1.34), 441 (1.10), 458 (0.83), 461 (0.73), 463 (1.22), 467 (1.15), 469 (1.16), 470 (1.23), 476 (1.05), 478 (0.64), 481 (1.10), 484 (0.65), 2 × 489 (0.99), 512 (1.03), 513 (1.05), 514 (1.18), 519 (1.15), 528 (1.34), 540 (1.37), 540 (0.88), 547 (0.96), 556 (0.95), 556 (1.01), 573 (1.25), 574 (1.31), 579 (0.88), 581 (0.77), 588 (0.98), 592 (1.00), 614 (0.91), 618 (0.94), 635 (0.93), 636 (0.95). Here q is in the reciprocal axes of the conventional cell.", "In DFT the crystal is stable at the wavevectors that were calculated, near the volume that zero-point motion gives it, and hasn't been tested elsewhere. It is stable throughout the zone in the learned potential PET-OMat, on a structure that the potential relaxed and DFT didn't. Left out are defects, melting and other changes of phase, and any anharmonicity beyond the modes' shift with strain. The spins keep their order at 0 K, so what its loss does to the volume, which makes Invar and other magnets shrink, is left out too."], "on_the_method": {"caveats": ["The wavevectors were chosen by the learned potential PET-OMat, which gives 9.9 × 10⁻⁶/K for the mean coefficient, on a structure that the potential relaxed and DFT didn't. In our tests on smaller cells such a set typically missed a denser one's mean coefficient by 1%, and one time in ten by 4%.", "For the middle third (350 cm⁻¹, 69% on O) those are 0.96 and 2.1, and for the highest (531 cm⁻¹, 88% on O) 1.02 and 1.7. In our test, a finer set of wavevectors typically moved such a parameter by under 0.1, but by up to 0.4, and a frequency by up to 6%."]}}, "run_times": {"this_calculation": ["PBEsol single point (64 atoms, 12 k-points, spin-polarised): 6.3 min on 4 vCPUs (Intel Xeon).", "PBEsol single point, 122 runs (64 atoms, spin-polarised): from 3.1 min (64 k-points) to 29 min (80 k-points) on 16 vCPUs, summing to 19 h.", "PBEsol relaxation (64 atoms, 30 k-points, spin-polarised, 9 steps): 19 min on 16 vCPUs (Intel Xeon).", "The learned potential PET-OMat, relaxation, and quasi-harmonic phonons in supercells (32-atom unit cell): 1.8 min on 16 vCPUs (AMD EPYC).", "Together these used 306 vCPU-hours."]}}